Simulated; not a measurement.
{"formula": "BaCuP", "space_group": "P2_13", "property": "band gap", "method": {"name": "HSE06, without phonons or spin–orbit coupling, but for the values that name the coupling", "program": "dft", "known_error": "In our tests on 80 compounds of Cu or Ag, HSE06 missed the measured gap by 0.35 eV on average, and was usually too narrow."}, "notes": ["HSE06's band edges were sought on its k-mesh, at points where the ground state's bands lie at or near their edges, and where its own levels pointed to a narrower gap. So a place that symmetry doesn't fix is usually taken from those bands, and is only rough.", "Coordinates of k are in the reciprocal axes of the conventional cell."], "caution": "The crystal's structure or ground state is in some doubt; see the notes after the results.", "structure": {"cell": {"a": 6.515}, "sites": [["Ba", "4a", 0.107, 0.107, 0.107], ["Cu", "4a", 0.3928, 0.3928, 0.3928], ["P", "4a", 0.828, 0.828, 0.828]], "relaxed_in": "r²SCAN", "starting_structure": "a calculated one from the Alexandria database"}, "values": {"band_gap_eV": 1.5, "gap_type": "indirect", "valence_top_at": "M", "conduction_bottom_at": "near k = (0.47, 0, 0)", "least_direct_gap_eV": 1.74, "least_direct_gap_at": "near k = (0.46, 0.05, 0)", "band_gap_with_spin_orbit_eV": 1.48}, "ground_state": {"method": "r²SCAN", "program": "dft", "energy_above_hull_meV_per_atom": 20, "band_gap_eV": 1.04, "magnetic_order": "none"}, "notes_on_the_results": {"notes": ["The gap with spin–orbit coupling is HSE06's, less the 0.02 eV that the coupling takes from the gap in r²SCAN on this structure.", "The remaining notes are on the crystal's structure and ground state.", "The crystal lies 20 meV per atom above another structure of this formula, one from the Materials Project in space group P6_3/mmc."]}, "run_times": {"this_property": ["HSE06 single point with band energies, 2 runs (12 atoms, 54 k-points): 23 s (bands at 1 k-point) and 37 s (bands at 6 k-points) on 16 vCPUs (AMD EPYC).", "r²SCAN+SOC single point with band energies (12 atoms, 32 k-points, with a search for the band edges over many further k-points): 27 s on 16 vCPUs (AMD EPYC).", "Together these used 23 vCPU-minutes.", "Of these, the runs added for a study of the band edges with spin–orbit coupling (methods run: r²SCAN+SOC) used 7.2 vCPU-minutes.", "A calculation may also rest on runs that weren't added for it."]}}